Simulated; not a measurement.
{"formula": "Rh2FeIn", "space_group": "Fm-3m", "property": "magnetic moments under pressure", "method": {"name": "r²SCAN, from cells of slightly less and more volume with the shape and atoms relaxed, at 0 K", "program": "dft", "known_error": "In our tests of r²SCAN on three strongly magnetic metals, the net moment's fall with pressure was within 12% of the measured one in two of them, but three times too small in YFe₂, and in 29 crystals whose d ln m/d ln V was 1 or more, another meta-GGA found no magnetic order in half, and typically differed by a factor of two in the rest."}, "notes": ["The remaining notes are on the crystal's structure and ground state.", "r²SCAN puts the magnetic metals Cr, Fe and Co too low in energy beside many of their compounds, so one that has been made can seem unstable, most of all where that element is among its competing phases.", "r²SCAN can give a metal moments that are too large, or that the real one lacks, and can choose the wrong order."], "caution": "Some of these results are doubtful; see the notes after them.", "values": {"log_moment_slope_with_log_volume": null, "hydrostatic_bulk_modulus_GPa": 187}, "structure": {"cell": {"a": 6.207}, "sites": [["Rh", "8c", 0.25, 0.25, 0.25], ["Fe", "4a", 0, 0, 0], ["In", "4b", 0.5, 0.5, 0.5]], "relaxed_in": "r²SCAN", "starting_structure": "a calculated one from the Open Quantum Materials Database"}, "ground_state": {"method": "r²SCAN", "program": "dft", "energy_above_hull_meV_per_atom": 18, "magnetic_order": "ferromagnetic"}, "notes_on_the_results": {"notes": ["With 2% less and more volume (steps of 0.02 in ln V), and the shape and atoms relaxed, in the same magnetic order, the pressure changes by +3.97 and −3.50 GPa, which is a bulk modulus of 187 GPa.", "The integral of the spin density's size, which is 1.23 μB per atom, changes by −1.40% when squeezed and by +2.67% when stretched. Those make no single slope, as where the spin state changes. The squeezed side alone gives a d ln m/d ln V of 0.70 and the stretched side 1.33, and neither counts as a result.", "Its elastic constants didn't settle whether the structure is mechanically stable, and these results are for it with its symmetry kept."]}, "run_times": {"this_property": ["r²SCAN relaxation in a fixed cell, 3 runs (4 atoms, 15×15×15 k-mesh, spin-polarised, 1 step): 6 to 8 s each on 16 vCPUs (Intel Xeon), summing to 22 s."]}}